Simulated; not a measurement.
{"formula": "Ti3Cr2Ge3", "space_group": "P6_3/mcm", "property": "altermagnetism and spin splitting", "method": {"name": "r²SCAN", "program": "dft", "known_error": "Its classing of a given order agreed with a second analysis for all 137 antiferromagnets in our tests, and r²SCAN overstated the largest splitting by 40% in the one metal that we set against photoemission (Yang et al., arXiv:2405.12575)."}, "notes": ["The remaining notes are on the crystal's structure and ground state.", "r²SCAN puts the magnetic metals Cr, Fe and Co too low in energy beside many of their compounds, so one that has been made can seem unstable, most of all where that element is among its competing phases.", "r²SCAN can give a metal moments that are too large, or that the real one lacks, and can choose the wrong order."], "structure": {"cell": {"a": 7.414, "c": 5.076}, "sites": [["Ti", "6g", 0.2432, 0, 0.25], ["Cr", "4d", "1/3", "2/3", 0], ["Ge", "6g", 0.604, 0, 0.25]], "relaxed_in": "r²SCAN", "starting_structure": "a calculated one, made by putting other elements into a structure from the Materials Project or the Crystallography Open Database and relaxing it with the learned potential PET-OMat"}, "values": {"is_altermagnet": true, "largest_spin_moment_within_a_sphere_μB": 2.58, "wave_type": "g", "mean_splitting_in_the_top_1_eV_of_filled_states_eV": 0.072, "mean_splitting_in_the_bottom_1_eV_of_empty_states_eV": 0.039, "largest_splitting_in_those_filled_states_eV": 0.354, "largest_spin_polarisation_of_a_current_percent": 0, "is_clearly_below_other_sorts_of_order": null, "best_other_order_less_best_altermagnet_meV_per_magnetic_atom": 36}, "ground_state": {"method": "r²SCAN", "program": "dft", "energy_above_hull_meV_per_atom": 30, "magnetic_order": "antiferromagnetic"}, "notes_on_the_results": {"notes": ["In the calculated order, spins are opposed in all of the Cr–Cr pairs at 2.54 Å. The real crystal's pattern can be another.", "It is an altermagnet, of g-wave type. No translation or inversion takes one spin's atoms to the other's, but a sixfold screw rotation does. So the two spins' bands are split, with a sign that changes across four surfaces through Γ. Of the orders that were searched, the best that isn't an altermagnet lies 53 meV per Cr higher. That compares the best order of each sort on the structure and k-points of the search's rougher runs, and so leaves out what each gains by relaxing. An order that alternates from cell to cell is no altermagnet. For each of the 3 distinct ways to double the cell, the one that is most like this order was also run, with no atom moved from this order's own relaxed structure. The lowest of those, which alternates across the (100) planes, lies 36 meV per Cr higher. The energy that is given for the best other order counts the lowest of the doubled cells too.", "The splittings leave out spin–orbit coupling, and are between each band and the same band of the other spin at its k-point. A mean splitting is over a mesh of 1,009 k-points that is skewed to keep off the planes where symmetry allows no splitting. The largest splitting found in the top 1 eV of the filled states is 0.35 eV, between −0.62 and −0.26 eV from the Fermi level, at a point near k = (0.33, 0.33, 0.31). Bands are paired in order of energy, which understates a splitting where they cross. By its symmetry, a current is unpolarised in every direction. Here k is in the reciprocal axes of the conventional cell."]}, "run_times": {"this_property": ["r²SCAN single point with band energies (16 atoms, 490 k-points, bands at 504 k-points, spin-polarised): 90 s on 16 vCPUs (AMD EPYC).", "r²SCAN single point, 4 runs (spin-polarised): from 14 s (16 atoms, 288 k-points) to 2.0 min (32 atoms, 144 k-points) on 16 vCPUs, summing to 4.6 min.", "Together these used 98 vCPU-minutes."]}}